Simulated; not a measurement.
{"formula": "C16H16HgN2O8S2", "space_group": "P-1", "property": "Bader charges", "method": {"name": "r²SCAN+rVV10, with Bader's analysis of the density", "program": "our DFT code", "known_error": "In our tests on over 100 crystals, our DFT code's and VASP's mean charges of an element differed by 0.01 e in the median, and by about 0.3 e at most, in perchlorates, where our DFT code's match a calculation with all the electrons."}, "notes": ["Sites are numbered by element in the order of the structure's list, and are given only where an element's atoms differ by 0.05 e or more.", "A Bader charge is not an oxidation state: in a salt it's usually smaller, and in an alloy it also counts how the atoms share the space.", "Our own script averages the atoms' charges, and gives any maximum of the density on a bond between two like atoms of a non-metal or metalloid to those atoms.", "The values leave out spin–orbit coupling.", "The remaining notes are on the crystal's structure and ground state.", "In a crystal of molecules, the gap in r²SCAN+rVV10 was typically 35 to 45% narrower than by G₀W₀ in our tests."], "values": {"mean_charges_e": {"N": 0.88, "H": 0.1, "Hg": 0.9, "C": 0.07, "O": -0.73, "S": 0.22}, "charges_of_unlike_sites_e": {"C1": -0.15, "C2": 0.0, "C3": -0.19, "C4": -0.04, "C5": -0.03, "C6": -0.04, "C7": 0.0, "C8": 0.99, "O1": -0.58, "O2": -0.55, "O3": -0.59, "O4": -1.18}, "mean_basin_volumes_Å3": {"N": 5.9, "H": 5.7, "Hg": 19.9, "C": 10.2, "O": 16.1, "S": 19.1}}, "structure": {"cell": {"a": 7.587, "b": 8.183, "c": 7.906, "alpha": 78.08, "beta": 70.83, "gamma": 85.08}, "sites": [["N", "2i", 0.0692, 0.8266, 0.6736], ["H", "2i", 0.0467, 0.4018, 0.8422], ["H", "2i", 0.0638, 0.3186, 0.6435], ["H", "2i", 0.0961, 0.5152, 0.2972], ["H", "2i", 0.2199, 0.4579, 0.0265], ["H", "2i", 0.2983, 0.1864, 0.4573], ["H", "2i", 0.3203, 0.4893, 0.4677], ["H", "2i", 0.394, 0.9561, 0.3412], ["H", "2i", 0.4323, 0.3401, 0.7754], ["Hg", "1a", 0, 0, 0], ["C", "2i", 0.0284, 0.627, 0.2437], ["C", "2i", 0.3216, 0.5386, 0.9198], ["C", "2i", 0.335, 0.7052, 0.9267], ["C", "2i", 0.4033, 0.2665, 0.3533], ["C", "2i", 0.4162, 0.4329, 0.3592], ["C", "2i", 0.4448, 0.471, 0.7766], ["C", "2i", 0.4724, 0.8054, 0.7873], ["C", "2i", 0.4878, 0.9843, 0.7735], ["O", "2i", 0.0511, 0.2298, 0.1758], ["O", "2i", 0.121, 0.7444, 0.5501], ["O", "2i", 0.137, 0.9683, 0.6516], ["O", "2i", 0.3785, 0.0676, 0.8764], ["S", "2i", 0.196, 0.7874, 0.1201]], "relaxed_in": "r²SCAN+rVV10", "starting_structure": "a measured one from the Crystallography Open Database"}, "ground_state": {"method": "r²SCAN+rVV10", "program": "our DFT code", "energy_above_hull_meV_per_atom": 429, "magnetic_order": "none"}, "notes_on_the_results": {"notes": ["The remaining notes are on the crystal's structure and ground state.", "Its volume ends 6% smaller than in the measured structure from which it began. The calculation leaves out thermal and zero-point expansion."]}, "run_times": {"this_property": ["Our DFT code, r²SCAN+rVV10 single point with Bader charges (45 atoms, 96 k-points): 29 s on 16 vCPUs (AMD EPYC)."]}}